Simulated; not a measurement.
{"formula": "Zr4Bi3", "space_group": "I-43d", "property": "relaxed structure and formation energy", "method": {"name": "r²SCAN", "program": "dft", "known_error": "On compounds other than oxides and halides in our tests, it missed measured formation enthalpies by 0.06 eV per atom and volumes by 1.6% on average. Its competing phases and elements may have used any of our builds. Put on one zero, their energies agreed within 0.13 meV per atom in nine of ten, but about one magnetic run in fifty ended in another state."}, "notes": ["A learned potential took the relaxation's first steps, and DFT finished it. No distortion of lower symmetry was looked for, except any that an order of spins or orbitals brings, so the crystal may be unstable against one.", "The values with spin–orbit coupling rest on a further run, with no atom moved. All the others leave it out. In our tests on four compounds of Pb, formation energies lay 0.12 eV per atom below measured enthalpies on average without the coupling, and 0.03 below with it.", "The hull is built from a list of measured and predicted phases of these elements, in the same method. Most of those were relaxed by a learned potential and then loosely by DFT, which in a few left the potential's cell as it was.", "In our tests the cohesive energies of 22 transition metals missed by 0.4 eV per atom on average, and a compound carries its elements' errors in proportion.", "Without spin–orbit coupling, which lowers free atoms of Tl, Pb, Bi and Po, the cohesive energy is too high.", "The states at the Fermi level are averaged over about 0.1 eV.", "The formation energy is relative to ω-Zr (lower in r²SCAN than its usual form) and rhombohedral Bi.", "Our list of phases has no other structure of this formula, so none was compared."], "values": {"formation_energy_eV_per_atom": -0.42, "energy_above_hull_meV_per_atom": 46, "cohesive_energy_eV_per_atom": 4.65, "band_gap_eV": 0.0, "states_at_fermi_level_per_eV_per_atom": 0.75, "unenhanced_sommerfeld_coefficient_mJ_per_K2_per_mol_of_atoms": 1.76, "density_g_per_cm3": 9.59, "volume_Å3_per_atom": 24.54, "magnetic_order": "none", "formation_energy_with_spin_orbit_eV_per_atom": -0.387, "band_gap_with_spin_orbit_eV": 0.0, "states_at_fermi_level_with_spin_orbit_per_eV_per_atom": 0.84, "dimensions_of_bonding": 3, "is_polar": false, "nearest_neighbours_Å": {"Zr–Bi": 3.02}, "neighbours": {"Zr": "6 Bi (3 at 3.02 and 3 at 3.09 Å) and 3 Zr at 3.32 Å", "Bi": "8 Zr (4 at 3.02 and 4 at 3.09 Å)"}, "lowest_mixture_of_other_formulas": [{"formula": "Zr10Bi7", "space_group": "P-31m", "share_of_atoms": 0.809, "formation_energy_eV_per_atom": -0.463, "structure_is_by_analogy": true}, {"formula": "ZrBi", "space_group": "Cmcm", "share_of_atoms": 0.191, "formation_energy_eV_per_atom": -0.477, "structure_is_from": "the Materials Project"}], "energy_above_that_mixture_meV_per_atom": 46}, "structure": {"cell": {"a": 8.825}, "sites": [["Zr", "16c", 0.0801, 0.0801, 0.0801], ["Bi", "12a", 0.375, 0, 0.25]], "relaxed_in": "r²SCAN", "before_relaxation": {"source": "a calculated one, made by putting other elements into a structure from the Materials Project or the Crystallography Open Database and relaxing it with the learned potential PET-OMat", "space_group": "I-43d", "cell": {"a": 8.851}, "sites": [["Zr", "16c", 0.0794, 0.0794, 0.0794], ["Bi", "12a", 0.375, 0, 0.25]]}}, "notes_on_the_results": {"notes": ["The relaxed crystal is itself among the listed phases, one from Alexandria.", "No lower state came from starting with parallel or opposed spins. The first, coarse run had moments, which died in the relaxation."]}, "run_times": {"relaxation_and_ground_state": ["r²SCAN single point, 8 runs (14 atoms): from 7 s (5×5×5 k-mesh, light settings) to 15 s (5×5×5 k-mesh, spin-polarised, light settings) on 4 vCPUs (AMD EPYC), summing to 99 s.", "r²SCAN single point, 4 runs (spin-polarised, light settings): from 13 s (14 atoms, 5×5×5 k-mesh) to 18 s (28 atoms, 54 k-points) on 16 vCPUs (AMD EPYC), summing to 62 s.", "r²SCAN relaxation, 2 runs (14 atoms, 5×5×5 k-mesh, spin-polarised, 4 steps): 12 to 16 s each on 16 vCPUs (AMD EPYC).", "r²SCAN single point with band energies, 2 runs (14 atoms, 5×5×5 k-mesh, bands at 47 k-points): 10 s each on 16 vCPUs (AMD EPYC).", "r²SCAN single point with density of states (14 atoms, 4×4×4 k-mesh, 8×8×8 k-mesh for the density of states): 12 s on 4 vCPUs (AMD EPYC).", "r²SCAN+SOC single point with density of states (14 atoms, 4×4×4 k-mesh, 8×8×8 k-mesh for the density of states): 22 s on 16 vCPUs (AMD EPYC).", "Together these used 43 vCPU-minutes."]}}